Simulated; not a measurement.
{"formula": "Ca2La2Sb2N", "space_group": "I4/mmm", "property": "electron–phonon coupling and superconductivity", "method": {"name": "An attempt at harmonic phonons and their coupling to the electrons by linear response in r²SCAN, without spin–orbit coupling", "program": "dft", "known_error": "In our tests, several metals that have been made had an imaginary phonon in PBEsol, and of the 48 that didn't, three had one in r²SCAN."}, "notes": ["The second relaxation and the linear response have no dispersion forces."], "values": {"electron_phonon_coupling_lambda": null, "superconducting_temperature_K": null}, "structure": {"cell": {"a": 4.782, "c": 16.461}, "sites": [["Ca", "4c", 0, 0.5, 0], ["La", "4e", 0, 0, 0.1576], ["Sb", "4e", 0, 0, 0.3615], ["N", "2a", 0, 0, 0]], "relaxed_in": "r²SCAN+rVV10", "starting_structure": "a calculated one from the Alexandria database"}, "ground_state": {"method": "r²SCAN+rVV10", "program": "dft", "energy_above_hull_meV_per_atom": 0, "magnetic_order": "none"}, "notes_on_the_results": {"notes": ["No value is given. In r²SCAN it has an imaginary harmonic phonon, of 11.1i meV at q = (0.33, 0, 1) in the reciprocal axes of the cell that is given. The crystal may distort, or be held by its atoms' own motion, or the functional may be wrong. In that phonon, N has 85% of the atoms' mean square displacement and La 12%. That displacement is 96% along c. Of the mean square motion between N and its nearest neighbours (Ca and La), 46% is along the bonds and the rest across them. For the linear response, the crystal was first relaxed again in r²SCAN, where its volume is 1.3% larger."]}, "run_times": {"this_property": ["r²SCAN single point, 2 runs (7 atoms): 8 s (75 k-points) and 19 s (512 k-points) on 4 vCPUs (Intel Xeon).", "r²SCAN relaxation (7 atoms, 243 k-points, 5 steps): 41 s on 4 vCPUs (Intel Xeon).", "r²SCAN DFPT electron–phonon coupling with its ground state, Boltzmann resistivity and Eliashberg equations, stopped early after an imaginary phonon (7 atoms, 243 k-points, 9-point q-mesh): 2.5 min on 60 vCPUs (Intel Xeon).", "Together these used 2.6 vCPU-hours."]}}